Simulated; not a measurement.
{"formula": "BiZnF5", "space_group": "C2/c", "property": "dielectric response", "method": {"name": "r²SCAN perturbation theory, at 0 K", "program": "dft", "known_error": "In our tests of r²SCAN on salts of Pb or Bi, without spin–orbit coupling, the static permittivity was typically 17% from the measured one and up to 68% (12 crystals), and no electronic permittivity under 10 was compared with a measurement."}, "notes": ["The indices and the reflectance, at normal incidence, hold well below the gap and above the vibrations, and the polarisability is by Clausius and Mossotti's relation. A single permittivity is a mean over directions, and the single index and the reflectance follow from the mean electronic permittivity. The principal indices are listed lowest first, and the birefringence is their spread.", "Tensors have x along a and y in the plane of a and b, and a Born tensor is that of the atom at its site's listed position, with a row for each direction of the field. An element's sites are numbered in the structure's order.", "The listed frequencies are harmonic, at Γ and transverse, with each degenerate set given once, and a negative one is imaginary. Stability away from Γ wasn't calculated.", "The remaining notes are on the crystal's structure and ground state.", "Without spin–orbit coupling, the gap in r²SCAN of a compound of Pb, Bi or Po can be far wider than the real one, as it is in PbTe and Bi₂Te₃.", "With spin–orbit coupling a gap in r²SCAN is usually too narrow, so it needn't be nearer the real one than the gap without."], "caution": "Some of these results are doubtful; see the notes after them.", "structure": {"cell": {"a": 9.16, "b": 6.74, "c": 7.724, "beta": 114.88}, "sites": [["Bi", "4e", 0, 0.4465, 0.25], ["Zn", "4a", 0, 0, 0], ["F", "4e", 0, 0.0918, 0.25], ["F", "8f", 0.0033, 0.3071, 0.9582], ["F", "8f", 0.2357, 0.0091, 0.6194]], "relaxed_in": "r²SCAN", "starting_structure": "a calculated one from the Alexandria database"}, "values": {"static_permittivity": 14.3, "electronic_permittivity": 2.65, "ionic_permittivity": 11.7, "refractive_index": 1.63, "principal_refractive_indices": [1.605, 1.638, 1.643], "birefringence": 0.039, "reflectance_below_the_gap": 0.057, "electronic_polarisability_Å3_per_formula_unit": 9.17, "static_permittivity_tensor": [[10.6, 0, -6.3], [0, 11.4, 0], [-6.3, 0, 21.0]], "electronic_permittivity_tensor": [[2.7, 0, 0.01], [0, 2.58, 0], [0.01, 0, 2.69]], "born_charges_e": [{"site": "Bi", "mean": 4.19, "tensor": [[4.26, 0, -0.18], [0, 3.75, 0], [-0.17, 0, 4.55]]}, {"site": "Zn", "mean": 2.55, "tensor": [[2.65, -0.11, 0.22], [-0.25, 2.69, 0.38], [0.2, 0.16, 2.3]]}, {"site": "F1", "mean": -1.31, "tensor": [[-0.8, 0, 0.3], [0, -1.81, 0], [0.3, 0, -1.31]]}, {"site": "F2", "mean": -1.44, "tensor": [[-0.8, -0.18, 0.61], [-0.13, -1.69, 0.31], [0.61, 0.38, -1.83]]}, {"site": "F3", "mean": -1.27, "tensor": [[-2.25, -0.23, -0.77], [-0.15, -0.63, -0.01], [-0.77, -0.08, -0.94]]}], "infrared_active_frequencies_cm-1": [74, 84, 84, 96, 115, 147, 155, 171, 172, 175, 182, 215, 230, 235, 239, 276, 306, 395, 406, 420, 519], "permittivity_that_each_adds": [0.85, 2.43, 0.26, 0.61, 1.03, 2.19, 0.83, 0.01, 0.66, 0.04, 0.15, 0.13, 1.24, 0.01, 0.16, 0.03, 0.22, 0.04, 0.74, 0.05, 0.01], "other_optical_frequencies_cm-1": [-17, 29, 51, 93, 111, 128, 150, 177, 199, 203, 214, 216, 249, 286, 319, 343, 506, 515], "highest_polar_longitudinal_frequency_cm-1": 562}, "ground_state": {"method": "r²SCAN", "program": "dft", "energy_above_hull_meV_per_atom": 61, "magnetic_order": "none"}, "notes_on_the_results": {"notes": ["Of the 11.7 that the ions add to the mean permittivity, 2.43 comes from the vibration at 84 cm⁻¹ (kinetic energy 77% F, 11% Zn and 11% Bi), 2.19 from that at 147 cm⁻¹ (64% F and 34% Zn) and 1.24 from that at 230 cm⁻¹ (85% F and 11% Bi).", "The lowest optical vibration's kinetic energy is 97% F, and the highest one's 92% F.", "The lowest frequency is too near zero to tell whether the crystal would distort, since for such a vibration a real one under 29 cm⁻¹ can't be told from an imaginary one.", "By site, the lowest vibration's kinetic energy is 60% F3 and 28% F1.", "The structure's symmetry forbids piezoelectricity.", "The remaining notes are on the crystal's structure and ground state.", "Learned potentials relaxed some other structures of this formula and put them higher, and DFT didn't calculate them, so one may still be lower."]}, "run_times": {"this_property": ["r²SCAN DFPT Γ-point phonons, permittivity and Born charges with their ground state (14 atoms, 48 k-points, further k-points of its own for the field's response): 24 s on 16 vCPUs (AMD EPYC)."]}}